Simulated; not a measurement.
{"formula": "LaMgPt2Ga2", "space_group": "P-3m1", "property": "plasma frequency and Fermi velocity", "method": {"name": "r²SCAN", "program": "The DFT code and BoltzTraP2 26.3.1", "known_error": "In our tests on 28 metals, its plasma frequencies missed the measured ones by 13% in the median and were mostly too high, most of all in the magnets Fe and FeSn, at 1.7 and 2.6 times the measured."}, "notes": ["BoltzTraP2 interpolated the bands from 523 irreducible k-points. The sums over the Fermi surface are at 300 K, without spin–orbit coupling. The plasma frequency is Drude's, unscreened. All electrons are taken to have one mean free path λ, which isn't calculated. Correlations that make electrons heavier are left out."], "values": {"plasma_frequency_eV": 5.1, "rms_fermi_velocity_1e5_m_per_s": 5.87, "resistivity_times_mean_free_path_1e-16_ohm_m2": 12.3, "lowest_plasma_frequency_eV": 3.04, "highest_plasma_frequency_eV": 5.86, "resistivity_times_mean_free_path_along_best_axis_1e-16_ohm_m2": 9.78, "resistivity_times_mean_free_path_along_worst_axis_1e-16_ohm_m2": 25.1}, "structure": {"cell": {"a": 4.388, "c": 7.06}, "sites": [["La", "1a", 0, 0, 0], ["Mg", "1b", 0, 0, 0.5], ["Pt", "2d", "1/3", "2/3", 0.2996], ["Ga", "2d", "1/3", "2/3", 0.6902]], "relaxed_in": "r²SCAN", "starting_structure": "a calculated one from the Alexandria database"}, "ground_state": {"method": "r²SCAN", "program": "dft", "energy_above_hull_meV_per_atom": 0, "magnetic_order": "none"}, "notes_on_the_results": {"notes": ["The plasma frequency is 5.86 eV in the ab plane and 3.04 along c, with a root mean square of 5.10. On their own k-mesh, these sums have 0.57 states per eV and atom at the Fermi level.", "The resistivity times λ is 9.78 × 10⁻¹⁶ Ω m² in the ab plane and 25.1 along c, with a harmonic mean of 12.3."]}, "run_times": {"this_property": ["r²SCAN single point with band energies, 2 runs (6 atoms, 450 k-points): 11 s (bands at 82 k-points) and 26 s (bands at 238 k-points) on 4 vCPUs (AMD EPYC).", "r²SCAN single point with band energies, 3 runs (6 atoms, 450 k-points): from 8 s to 14 s (both of those: bands at 320 k-points) on 16 vCPUs (AMD EPYC), summing to 35 s.", "BoltzTraP2, band interpolation and Boltzmann transport, 3 runs (6 atoms, 5 bands): from 9 s (82 irreducible k-points) to 12 s (238 irreducible k-points) on 4 vCPUs (AMD EPYC), summing to 32 s.", "Together these used 14 vCPU-minutes."]}}